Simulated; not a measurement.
{"formula": "AuAlSe2", "space_group": "Ibam", "property": "doping limits", "method": {"name": "r²SCAN+rVV10 supercells of the charged native defects, at one k-point, corrected for their size, and set against HSE06's band edges", "program": "VASP 6.6.1, with our DFT code for the band edges and the permittivity, and pydefect 0.10.1 for the correction", "known_error": "Where two crystals' limits differed by 0.75 eV or more, the one with the lower value had reached the higher measured carrier density in 26 of 26 p-type pairs, mostly against three oxides, and 36 of 47 n-type ones, and in wide gaps the limits can be too hopeful by 0.7 eV or more."}, "notes": ["The limits are from vacancies of Au, Al and Se; interstitial Au, Al and Se; the antisites Se on Al, Se on Au, Al on Se, Al on Au and Au on Se. Net charges are in brackets, with any spin. With its electrons paired, each is taken at its usual charges, or, if it has none, at growing charges of both signs, up to one that is too great for it, and beyond 4 only as far as its ions' full charges lead. Unpaired electrons are tried where one of those states has a level for them. A listed state needn't be the defect's stable one anywhere in the gap, and at a high charge may include carriers that the host traps beside it. The supercell has 48 atoms, and its images lie 11.3 Å apart. There, at one mean-value k-point, away from Γ, VASP relaxed 62 defect structures with PBEsol, and then, with r²SCAN+rVV10, each defect's best at each charge that it held. A relaxation stops, often at its first step in the second functional, once it is predicted to gain under 4 meV more in the first or 8 meV in the second, and that gain is counted. One that runs out of steps may have up to 50 meV left. The size correction (after Kumagai and Oba) uses a static permittivity of 5.9 to 9.5 by axis.", "A limit is the Fermi level at which the first of these native defects costs nothing, and says nothing of whether a dopant dissolves or is shallow.", "The remaining notes are on the crystal's structure and ground state.", "The gap in r²SCAN+rVV10 is typically 20 to 30% too narrow, by our tests.", "With spin–orbit coupling a gap in r²SCAN+rVV10 is usually too narrow, so it needn't be nearer the real one than the gap without."], "caution": "The crystal's structure or ground state is in some doubt; see the notes after the results.", "values": {"host_band_gap_eV": 2.03, "p_type_limit_above_valence_band_eV": -1.08, "n_type_limit_below_conduction_band_eV": 1.3, "growth_for_these_limits": "the best for each doping"}, "structure": {"cell": {"a": 6.598, "b": 9.407, "c": 6.189}, "sites": [["Au", "4c", 0, 0, 0], ["Al", "4b", 0.5, 0, 0.25], ["Se", "8j", 0.1911, 0.3551, 0]], "relaxed_in": "r²SCAN+rVV10", "starting_structure": "a guess, made by putting other elements into another crystal's structure, and relaxing or resizing it with learned potentials"}, "ground_state": {"method": "r²SCAN+rVV10", "program": "our DFT code", "energy_above_hull_meV_per_atom": 1, "magnetic_order": "none"}, "notes_on_the_results": {"notes": ["Aligned by the mean electrostatic potential, HSE06's valence-band top lies 0.30 eV below r²SCAN+rVV10's, and its conduction-band bottom 0.14 eV above r²SCAN+rVV10's, whose gap is 1.60 eV with the supercell's settings. These values leave out spin–orbit coupling, which narrows the ground state's gap by 0.13 eV. The chemical potentials are bounded by the crystal's competing phases, calculated in our DFT code with r²SCAN+rVV10 at 0 K. Any lower form of its own formula is ignored.", "p-type limit: −1.08 eV, counted from the valence-band top into the gap, and so inside the band. Only with the Fermi level there would Al on Au (2+) cost nothing. This is in the growth that favours p-type doping most, with chemical potentials, counted from the elements at 0 K, of 0.00 eV for Au, −2.22 eV for Al and −0.18 eV for Se, in equilibrium with elemental Au, solid AuSe from the Materials Project and solid Al₂Se₃ (structure by analogy). The limit depends on how stable solid Al₂Se₃ really is, for which only a predicted structure was used.", "In that growth, with the Fermi level at the valence-band top, the formation energies, in the order in which the donors would pin it, are 2.16 eV for Al on Au (2+), 3.70 eV for interstitial Al (3+), 1.34 eV for Se on Au (+), 1.44 eV for interstitial Au (+), 3.57 eV for interstitial Al (2+, spin 1/2), 5.68 eV for Al on Se (3+), 1.97 eV for Au on Se (+), 2.41 eV for Se on Al (+), 2.50 eV for Al on Au (+, spin 1/2), 5.16 eV for Al on Se (2+, spin 1/2) and 5.52 eV for Al on Se (+). Where a defect costs more at a greater charge, by these energies it never takes that charge with the Fermi level in the gap. Al on Au (2+) has 3 Se at 2.42 to 2.59 Å and 1 Au at 2.50 Å, where Au had 2 Se at 2.45 Å, and lies 1.2 Å off the site.", "n-type limit: 1.30 eV, counted from the conduction-band bottom into the gap. With the Fermi level there, the Au vacancy (−) costs nothing. This is in the same growth.", "In that growth, with the Fermi level at the conduction-band bottom, the formation energies, in the order in which the acceptors would pin it, are −1.30 eV for the Au vacancy (−), −1.95 eV for the Al vacancy (3−), −0.74 eV for the Al vacancy (2−, spin 1/2), −0.26 eV for Se on Au (−), 0.57 eV for the Se vacancy (2−), 1.23 eV for the Se vacancy (3−, spin 1/2), 1.67 eV for Au on Se (4−, spin 1/2), 1.36 eV for Au on Se (3−), 1.12 eV for Au on Se (2−, spin 1/2), 1.92 eV for interstitial Se (3−, spin 1/2), 1.44 eV for interstitial Se (2−), 3.34 eV for Al on Se (3−), 1.32 eV for the Se vacancy (−, spin 1/2), 1.44 eV for Au on Se (−), 3.09 eV for Al on Se (2−, spin 1/2), 1.65 eV for interstitial Se (−, spin 1/2) and 3.78 eV for Al on Se (−). Where a defect costs more at a greater charge, by these energies it never takes that charge with the Fermi level in the gap. For a lower form of interstitial Se (2−) and Se on Au (3−) there is only a rough estimate from PBEsol, by which each would pin the Fermi level later. Around the Au vacancy (−), its 2 nearest Se (at first 2.45 Å away) move about 0.15 Å inwards.", "The Se vacancy (2+), the Se vacancy (+), interstitial Au (3+), interstitial Au (2+), Se on Al (3+), Se on Al (2+), Se on Au (3+), Se on Au (2+), Al on Se (5+), Al on Se (4+), Au on Se (3+) and Au on Se (2+) are left out, since each doesn't hold that charge here, and takes electrons from the valence band or from distant atoms. Whether a defect holds a charge was tested only in PBEsol or r²SCAN, so a state that is left out might be held with the Fermi level between r²SCAN's band edge and HSE06's. The p-type limit lies beyond r²SCAN's own band edge, so such a state could pin the Fermi level sooner. A hole or an electron in a wide orbital that is made of a band's own states is taken to move with that band's edge from r²SCAN to HSE06. The formation energies above include that change, which is 0.30 eV for the Al vacancy (2−, spin 1/2). Far inside a band, a charge state that wasn't calculated can form first. So may one that the defect doesn't hold at the band's edge. Such a limit can therefore be too hopeful, by up to about 1 eV.", "The remaining notes are on the crystal's structure and ground state.", "Only estimates put some other structures of this formula higher, so one may still be lower. They rest partly on a stored DFT result in our DFT code's r²SCAN+D4, shifted by a fit to the scale of our DFT code's r²SCAN+rVV10, and partly on a structure that a learned potential relaxed, and DFT didn't."]}, "run_times": {"this_property": ["Our DFT code, r²SCAN single point, 2 runs (8 atoms): 5 s (48 k-points) and 9 s (192 k-points) on 4 vCPUs (AMD EPYC).", "Our DFT code, r²SCAN single point with band energies, 5 runs (8 atoms, 48 k-points): from 5 s (bands at 7 k-points) to 16 s (bands at 76 k-points) on 4 vCPUs (AMD EPYC), summing to 38 s.", "Our DFT code, HSE06 single point with band energies (8 atoms, 48 k-points, bands at 2 k-points): 20 s on 16 vCPUs (AMD EPYC).", "Our DFT code, r²SCAN single point with band energies (8 atoms, 5×5×5 k-mesh, bands at 4 k-points): 9 s on 4 vCPUs (Intel Xeon).", "Our DFT code, r²SCAN DFPT Γ-point phonons, permittivity and Born charges with their ground state (8 atoms, 72 k-points, further k-points of its own for the field's response): 40 s on 16 vCPUs (Intel Xeon).", "pydefect, finite-size charge corrections, 90 runs: 1 to 4 s each on 4 vCPUs, summing to 4.1 min.", "Its runs, timed or not, include those on the perfect crystal, and any on an element, but not those behind its hull of competing phases."]}}